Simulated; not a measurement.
{"material": "amorphous Ge₆₁Pb₃₉ oxide", "family": "optical oxide films and glasses", "design": {"base": "Ge", "second": "Pb", "second_percent": 39, "third": null, "third_percent": 0, "fourth": null, "fourth_percent": 0}, "nominal_atomic_percent": {"Ge": 23.37, "O": 61.69, "Pb": 14.94}, "method": "One cell of this glass, which learned potentials quenched from the melt and DFT then relaxed. One cell's values scatter about the glass's. Springs kept the hot anions from pairing. So fast a quench leaves more disorder than a real glass has, and the composition may really crystallise or unmix. VASP then calculated the cells in r²SCAN+rVV10 at one k-point, without spin. A cell counts as relaxed if no force is over 0.15 eV/Å. A learned potential proposes how the ions follow a strain or a field, and directions in which it slides are pinned. That can leave one cell's modulus a fifth too high. The moduli are Voigt's averages, an upper bound. Neighbours are counted within 1.32 times the cation's usual distance to its three nearest anions, and their means are over the cations. The mean bond length averages each kind of bond's median. The formation energy is from the elements' crystals and molecules, whose runs had their own cutoff and k-meshes, with no correction. The electrons' responses are plain r²SCAN's. The spectrum is of independent electrons on a finer mesh, with the empty bands raised by HSE06's shift. Tauc's line is fitted where α is 30,000 to 200,000 per cm, and no gap is given where it ends well below the cells' lowest transitions. The index is at 633 nm, from ε∞ in a finite field, with that spectrum's dispersion.", "check_against_measurements": {"summary": "Against measurements on dense films and bulk glasses of oxides and oxynitrides, this method's mean error, and its root-mean-square error in a change, were: density 1% low and 5% (45 cases); Young's modulus 18% low and 21% (29 cases); index 1% high and 3% (34 cases); dielectric constant κ 3% low and 37% (76 cases); Tauc gap 13% low and 23% (31 cases, and 1 with no value). Over amorphous materials of all sorts, they were 1% high and 2% for 50 bond lengths, and 1% high and 13% for 53 coordination numbers. No formation energy or thermal conductivity was compared.", "properties": {"density": {"bar": "met", "least_change_taken_as_resolved": "12%"}, "Young's modulus": {"bar": "missed, with an error in a change of 21% (23% among films), against a bar of 11% and 64% for predicting no change", "least_change_taken_as_resolved": "26%"}, "refractive index": {"bar": "missed, with an error in a change of 4.1% among films, against a bar of 3.5% and 19% for predicting no change", "least_change_taken_as_resolved": "7%"}, "dielectric constant κ": {"bar": "missed, with an error in a change of 37% (45% among films), against a bar of 15% and 90% for predicting no change", "least_change_taken_as_resolved": "57%"}, "Tauc gap": {"bar": "missed, with an error in a change of 23%, against a bar of 9% and 39% for predicting no change", "least_change_taken_as_resolved": "26%"}, "mean bond length": {"bar": "missed, with an error in a change of 2.7% among films, against a bar of 2% and 22% for predicting no change", "least_change_taken_as_resolved": "4%"}, "mean coordination number": {"bar": "missed, with an error in a change of 13% (15% among films), against a bar of 10% and 69% for predicting no change", "least_change_taken_as_resolved": "17%"}}}, "atoms_in_the_cell": {"Ge": 24, "O": 63, "Pb": 15}, "density_g_per_cm3": 5.985, "youngs_modulus_gpa": 37.855, "mean_coordination": 4.667, "mean_bond_length_angstrom": 2.116, "formation_energy_ev_per_atom": -1.646, "bulk_modulus_gpa": 29.729, "shear_modulus_gpa": 14.698, "hse06_gap_between_levels_at_gamma_ev": 4.002, "failures": ["It gave no response to a field. The electrons didn't reach self-consistency."], "structure_from_the_learned_potential": {"cubic_cell_side_angstrom": 11.956, "positions_angstrom": {"Ge": [[5.324, 11.91, 6.8], [0.666, 8.636, 7.076], [8.189, 9.435, 0.476], [1.414, 5.713, 9.6], [6.278, 5.252, 2.838], [1.065, 2.402, 0.713], [1.122, 8.776, 10.217], [5.195, 6.836, 5.29], [8.41, 2.928, 10.24], [3.313, 6.21, 2.975], [11.549, 11.439, 5.929], [5.969, 2.457, 8.552], [0.745, 4.612, 4.667], [6.145, 5.154, 9.969], [8.721, 3.333, 2.761], [7.263, 8.062, 9.55], [0.537, 1.373, 3.58], [6.546, 10.129, 2.979], [11.45, 3.156, 10.004], [9.459, 5.401, 4.826], [8.61, 7.999, 3.229], [2.548, 5.957, 6.769], [3.308, 0.181, 0.494], [5.382, 11.805, 10.062]], "O": [[8.807, 1.58, 11.223], [2.011, 7.624, 6.426], [6.941, 3.634, 2.679], [8.908, 1.631, 2.69], [1.403, 4.712, 6.285], [7.97, 8.283, 11.15], [9.717, 8.77, 4.312], [6.989, 8.533, 3.675], [4.934, 11.216, 8.425], [6.831, 6.271, 1.568], [7.335, 6.288, 9.32], [5.533, 4.137, 8.657], [11.357, 0.238, 4.298], [6.395, 5.806, 4.51], [0.159, 1.425, 1.882], [9.144, 3.735, 4.456], [5.73, 8.01, 6.406], [7.904, 11.175, 3.253], [1.019, 9.586, 8.463], [6.633, 9.823, 1.205], [0.695, 0.45, 6.861], [9.171, 10.83, 0.174], [0.568, 8.251, 11.866], [1.973, 1.21, 11.687], [11.217, 7.732, 6.632], [7.72, 2.301, 8.722], [1.992, 5.518, 11.188], [9.831, 3.88, 9.853], [0.556, 10.492, 10.689], [8.496, 8.576, 8.446], [11.494, 1.509, 9.518], [0.524, 9.875, 5.733], [4.118, 7.417, 3.97], [2.771, 5.791, 8.478], [4.023, 11.289, 11.044], [0.487, 7.222, 9.336], [11.25, 5.601, 4.615], [4.436, 1.279, 1.164], [2.468, 10.932, 1.435], [5.449, 1.732, 7.054], [2.864, 8.535, 10.169], [4.505, 4.933, 2.626], [9.56, 4.198, 1.552], [0.399, 4.354, 9.071], [9.91, 11.181, 6.369], [1.833, 5.546, 3.683], [0.366, 2.956, 4.376], [5.202, 1.622, 9.902], [4.963, 5.82, 10.974], [2.728, 6.976, 1.559], [5.054, 10.811, 3.36], [9.093, 8.349, 1.574], [4.073, 5.651, 6.02], [3.823, 11.68, 5.964], [8.899, 6.043, 6.289], [6.806, 11.285, 6.222], [8.925, 6.28, 3.377], [2.136, 0.845, 4.026], [11.896, 3.311, 11.695], [5.63, 8.582, 9.63], [2.119, 3.52, 1.479], [7.237, 4.064, 10.946], [6.953, 11.313, 10.5]], "Pb": [[4.391, 7.905, 11.765], [9.159, 11.644, 9.955], [8.522, 0.64, 4.96], [9.919, 6.538, 8.192], [2.985, 10.516, 3.798], [7.55, 0.657, 1.163], [4.18, 3.488, 0.587], [0.207, 10.271, 0.909], [0.734, 6.156, 0.881], [2.533, 1.586, 6.126], [4.045, 8.944, 8.119], [8.712, 5.85, 0.401], [11.746, 8.036, 4.295], [7.997, 9.212, 6.252], [1.352, 0.191, 9.306]]}}, "structure_relaxed_by_dft": {"cubic_cell_side_angstrom": 11.758, "positions_angstrom": {"Ge": [[5.446, 11.621, 6.57], [0.473, 8.028, 7.313], [7.788, 9.55, 0.194], [1.459, 5.386, 9.301], [6.172, 5.279, 2.662], [1.075, 2.214, 0.796], [0.893, 8.812, 10.289], [5.088, 6.8, 5.139], [8.342, 2.963, 9.975], [3.149, 6.147, 2.865], [11.489, 11.058, 6.047], [5.975, 2.357, 8.354], [0.662, 4.429, 4.597], [5.929, 5.075, 9.786], [8.706, 3.503, 2.628], [6.892, 8.021, 9.33], [0.549, 1.214, 3.603], [6.462, 10.217, 3.005], [11.35, 2.917, 9.868], [9.231, 5.464, 4.86], [8.562, 8.171, 3.113], [2.585, 5.647, 6.617], [3.468, 0.126, 0.539], [5.518, 11.37, 9.907]], "O": [[8.661, 1.552, 10.899], [1.85, 7.263, 6.371], [6.897, 3.686, 2.402], [8.951, 1.802, 2.53], [1.517, 4.319, 6.13], [7.377, 8.101, 11.037], [9.754, 9.079, 4.011], [6.942, 8.626, 3.668], [5.36, 10.856, 8.214], [6.758, 6.385, 1.488], [6.961, 6.258, 8.978], [5.272, 3.931, 8.602], [11.23, 0.038, 4.371], [6.339, 5.849, 4.331], [0.242, 1.083, 1.878], [8.854, 3.836, 4.373], [5.406, 7.991, 6.329], [7.836, 11.287, 3.067], [0.462, 9.27, 8.577], [6.405, 9.996, 1.214], [0.784, 0.399, 6.887], [9.262, 10.519, 11.684], [11.657, 7.988, 11.488], [2.163, 1.228, 11.516], [10.708, 7.628, 6.557], [7.734, 2.474, 8.37], [1.827, 5.371, 10.965], [9.841, 3.826, 9.616], [0.53, 10.49, 10.836], [8.274, 8.599, 8.464], [11.298, 1.233, 9.467], [0.617, 9.507, 5.921], [3.981, 7.378, 3.827], [2.922, 5.484, 8.317], [4.061, 11.008, 10.811], [0.397, 6.653, 8.651], [11.047, 5.486, 4.834], [4.629, 1.282, 1.081], [2.685, 10.697, 1.498], [5.436, 1.649, 6.858], [2.534, 8.305, 10.089], [4.4, 4.932, 2.443], [9.584, 4.478, 1.538], [0.766, 3.782, 8.9], [9.833, 10.945, 6.55], [1.705, 5.454, 3.626], [0.104, 2.851, 4.136], [5.53, 1.391, 9.771], [4.805, 5.711, 10.889], [2.48, 6.916, 1.48], [5.007, 10.878, 3.561], [8.813, 8.446, 1.395], [4.063, 5.461, 5.746], [3.815, 11.292, 6.068], [8.501, 5.944, 6.315], [6.936, 11.158, 5.878], [8.975, 6.494, 3.43], [2.181, 0.839, 4.063], [11.651, 3.068, 11.59], [5.232, 8.474, 9.405], [2.018, 3.417, 1.595], [7.184, 4.099, 10.702], [7.03, 10.759, 10.513]], "Pb": [[4.192, 7.876, 11.6], [9.294, 11.48, 9.569], [8.674, 0.799, 4.768], [9.521, 6.395, 8.213], [2.952, 10.266, 3.718], [7.279, 1.001, 1.155], [3.985, 3.505, 0.437], [11.186, 9.984, 1.048], [0.505, 5.907, 0.854], [2.636, 1.52, 6.174], [3.795, 8.944, 7.757], [8.603, 6.071, 0.277], [11.666, 7.96, 4.315], [8.283, 9.177, 6.186], [1.483, 0.11, 9.302]]}}, "run_times": ["melt and quench on the learned potential PET-MAD-S 1.6 (with VASP's single points, to correct its pressure), 6 runs (99 to 102 atoms): 8,213 to 15,341 s each on 4 vCPUs (AMD EPYC).", "r²SCAN+rVV10 relaxation in VASP, 6 runs (99 to 102 atoms): 1,054 to 6,602 s each on 16 vCPUs (AMD EPYC).", "r²SCAN response to a field in VASP, 3 runs (99 to 102 atoms): 3,054 to 3,288 s each on 16 vCPUs (AMD EPYC).", "r²SCAN+rVV10 force constants in VASP, 3 runs (99 to 102 atoms): 1,494 to 2,337 s each on 16 vCPUs (AMD EPYC).", "r²SCAN+rVV10 elastic constants in VASP, 6 runs (99 to 102 atoms): 2,008 to 4,043 s each on 16 vCPUs (AMD EPYC).", "HSE06 levels in VASP, 4 runs (99 to 102 atoms): 319 to 540 s each on 16 vCPUs (AMD EPYC, Intel Xeon).", "r²SCAN optical spectrum in VASP, 4 runs (99 to 102 atoms): 1,339 to 1,653 s each on 16 vCPUs (AMD EPYC).", "r²SCAN response to a field in VASP, with no result: 14,567 s on 16 vCPUs (AMD EPYC).", "r²SCAN response to a field in VASP (again, by damped steps, as the Born charges had missed their sum rule), 2 runs (99 to 102 atoms): 4,805 to 4,829 s each on 16 vCPUs (AMD EPYC)."]}